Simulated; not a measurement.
{"formula": "CuAlO2", "space_group": "R-3m", "property": "surface energy and band edges", "of": {"face": "(0 1 -1 8)", "termination": "O, with CuAl at 0.20 Å beneath it as cut"}, "method": {"name": "r²SCAN on a slab, with HSE06 for the band edges that are marked so", "program": "dft", "known_error": "In our tests on ten faces, ionisation energies were on average 0.4 eV off in HSE06 and 0.8 in r²SCAN, and up to 1.1 and 1.7 too low (MgO), and seven faces' affinities 0.3 and 0.4 eV off on average, and up to 0.9 and 1.2; the surface energy is untested."}, "notes": ["The band edges are the crystal's own, and leave out the face's states in the gap.", "The cut breaks 8.1 Al–O (1.90 Å), 8.1 Cu–Cu (2.84 Å) and 8.1 Cu–O (1.86 Å) bonds per nm², for the two new faces together.", "The Cu–Cu pairs were taken for bonds by their distances alone. Here those atoms are at most weakly bonded to each other, so those pairs are better read as contacts.", "The slab is bare and stoichiometric. A learned potential (PET-OMat) chose its cut and starting positions, from which r²SCAN relaxed it, with its middle held. A reconstruction may have been missed.", "The remaining notes are on the crystal's structure and ground state.", "r²SCAN puts Cu's and Ag's filled d levels too high, so such a compound's gap is typically 0.8 to 1.5 eV too narrow, and can close."], "structure": {"cell": {"a": 2.845, "c": 16.943}, "sites": [["Cu", "3a", 0, 0, 0], ["Al", "3b", 0, 0, 0.5], ["O", "6c", 0, 0, 0.1098]], "relaxed_in": "r²SCAN", "starting_structure": "a calculated one from the Materials Project", "slab": {"atoms": 44, "thickness_A": 17.7, "surface_cell": {"a": 2.84, "b": 8.66, "gamma": 90.0}}}, "values": {"surface_energy_J_per_m2": 1.77, "ionisation_energy_eV": 5.0, "electron_affinity_eV": 2.76, "ionisation_energy_hse06_eV": 5.61, "electron_affinity_hse06_eV": 2.12, "gap_at_face_eV": 0.96, "empty_surface_states_below_conduction_bottom_eV": 1.29, "tensile_surface_stress_averaged_over_directions_N_per_m": 1.3, "outer_atoms_move_out_from_slab_middle_A": {"O": -0.03}}, "ground_state": {"method": "r²SCAN", "program": "dft", "energy_above_hull_meV_per_atom": 0, "magnetic_order": "none"}, "run_times": {"this_property": ["The learned potential PET-OMat, first guess at the structure, which DFT may not use (4 atoms): 8 s on 4 vCPUs (AMD EPYC).", "The learned potential PET-OMat, screening and relaxations of candidate slabs, 3 runs (at most 128 atoms): from 31 s (1 face) to 3.2 min (12 faces) on 16 vCPUs, summing to 4.4 min.", "r²SCAN relaxation in a fixed cell, 6 runs (cell with vacuum): from 25 s (28 atoms, 12 k-points, 4 steps) to 1.8 min (44 atoms, 24 k-points, 4 steps) on 16 vCPUs, summing to 5.8 min.", "r²SCAN single point, 8 runs: from 4 s (4 atoms, 352 k-points) to 35 s (28 atoms, 32 k-points, cell with vacuum) on 4 vCPUs (AMD EPYC), summing to 2.2 min.", "r²SCAN single point, 4 runs (cell with vacuum): from 21 s (28 atoms, 40 k-points) to 49 s (40 atoms, 32 k-points) on 16 vCPUs, summing to 2.5 min.", "r²SCAN single point with band energies, 3 runs (cell with vacuum): from 66 s (40 atoms, 32 k-points, bands at 43 k-points) to 1.8 min (44 atoms, 40 k-points, bands at 34 k-points) on 16 vCPUs (Intel Xeon), summing to 4.4 min.", "r²SCAN single point with band energies (4 atoms, 256 k-points, bands at 1 k-point): 3 s on 4 vCPUs (AMD EPYC).", "HSE06 single point with band energies (4 atoms, 256 k-points, bands at 5 k-points): 17 s on 16 vCPUs (Intel Xeon).", "HSE06 single point, 3 runs (cell with vacuum): from 2.1 min (28 atoms, 15 k-points) to 2.5 min (32 atoms, 9 k-points) on 16 vCPUs, summing to 6.9 min.", "Together these used 6.6 vCPU-hours.", "These runs were for 3 cuts of its faces together."]}}